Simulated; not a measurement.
{"formula": "Zr2Cu2Ag", "space_group": "P4/mbm", "property": "optical response and colour of a metal", "method": {"name": "r²SCAN", "program": "dft", "known_error": "In our tests on 21 metals, its reflectance near 633 nm missed the measured one by 4 percentage points in the median, but by 19 to 28 in copper, TiN and AuAl₂, and in an earlier test by 38 in VN."}, "notes": ["The spectrum is that of independent particles, without local fields or spin–orbit coupling. The free electrons' damping isn't calculated, but taken as 0.1 eV. The transitions between bands are smeared by 0.1 eV, and their lifetimes, which would smooth peaks and dips, are left out.", "A reflectance is a flat surface's at normal incidence, and the colour is that of its mirror reflection in daylight. They and ε are means over polarisations. The film is free-standing and has that mean ε, and the sunlight is AM1.5G. The sphere is far smaller than the wavelength, and a value for a range is a mean over photon energy. The dip is the lowest clear local minimum from 390 to 750 nm, and its place is only rough.", "r²SCAN puts the filled d bands of Cu and Ag too high, so any transitions from them begin too low, in a true metal by some tenths of an eV.", "The lowest plasmon is taken as the first energy at which ε₁ rises through zero with an ε₂ under 2, or under 5 if that zero is sharp. The strongest peak of energy loss can lie far higher. Over 8 eV ε₁ often grazes zero, so the plasmon can be many eV wide, and another zero could have counted. Its energy hasn't been tested against measurement."], "structure": {"cell": {"a": 7.051, "c": 3.487}, "sites": [["Zr", "4g", 0.1697, 0.6697, 0], ["Cu", "4h", 0.3744, 0.8744, 0.5], ["Ag", "2b", 0, 0, 0.5]], "relaxed_in": "r²SCAN", "starting_structure": "a calculated one from the Alexandria database"}, "values": {"unscreened_plasma_energy_of_free_electrons_eV": 3.32, "least_unscreened_plasma_energy_over_polarisations_eV": 2.79, "polarisation_of_plasmon_and_onset": "along c", "lowest_plasmon_eV": 14.38, "interband_onset_eV": null, "reflectance_percent": {"450 nm": 52, "550 nm": 47, "633 nm": 50, "650 nm": 51}, "permittivity_at_633_nm": {"ε1": 0.49, "ε2": 17}, "dip_in_reflectance": {"wavelength_nm": 570, "reflectance_percent": 47}, "interband_ε2": {"0.5 eV": 69, "0.75 eV": 29, "1 eV": 24, "1.25 eV": 19, "1.5 eV": 20, "2 eV": 16, "3 eV": 14, "5 eV": 7.4}, "colour_CIELAB": {"L*": 75, "a*": 3, "b*": -3, "C*": 4}, "sunlight_absorbed_by_an_opaque_piece_percent": 46, "daylight_through_a_10_nm_film_percent": 28, "width_of_hyperbolic_range_eV": 0.0, "absorption_of_a_small_sphere_in_water_um2_per_um3": {"400 to 700 nm": 16, "700 to 1350 nm": 6.4}, "mean_interband_ε2_from_800_to_2500_nm": 28}, "ground_state": {"method": "r²SCAN", "program": "dft", "energy_above_hull_meV_per_atom": 44, "magnetic_order": "none"}, "notes_on_the_results": {"notes": ["The free electrons' plasma energy is 3.32 eV (2.8 across c and 4.2 along c). The plasmon is given for light polarised along c, where the crystal conducts best. That polarisation's ε₁ first rises through zero at 1.91 eV, but with an ε₂ of 13 that is too damped to count as a plasmon. The lowest zero that is sharp, or has little loss, is the plasmon at 14.38 eV.", "For light polarised along c, the ε₂ of the transitions between bands is already over 1 at 0.3 eV, the lowest energy that is looked at, so no onset is given. A clear window, in which it stays under 1 just above the plasmon, is looked for only where the plasmon lies under 5 eV.", "At 633 nm, depending on the polarisation, it reflects 53% across c and 44% along c, a contrast of 10 points by the unrounded values.", "The absorption of a small sphere of it in water has no strong, clear peak between 0.5 and 5 eV, but rises to 60 μm² per μm³ by 5 eV. The sphere's plasmon needs ε₁ near −3.5 and a small ε₂.", "From 1.03 eV to 1.90 eV, ε₁ is negative for one polarisation and positive for another, and that is the widest of several such stretches. But to count as hyperbolic it has to be larger in size than ε₂ in both, and no such range is 0.05 eV wide. Within that stretch it comes nearest at 1.32 eV, where ε is 3.6 + 19i across c and −3.7 + 18i along c."]}, "run_times": {"this_property": ["r²SCAN single point with independent-particle optics (10 atoms, 350 k-points, 175-point k-mesh for the optics, 156 bands, k·p interpolation between the k-points): 71 s on 4 vCPUs (AMD EPYC)."]}}